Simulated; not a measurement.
{"formula": "GdCu2O4", "space_group": "I4_1/a", "property": "Mössbauer parameters", "of": {"nucleus": "155Gd"}, "method": {"name": "r²SCAN", "program": "dft", "known_error": "In our tests its isomer shifts missed 17 measured ones by 0.02 mm/s on average, of a range of 0.7."}, "notes": ["The parameters are for atoms at rest. Velocities are for the γ ray of 86.5 keV. The coupling is eQVzz, for the ground level's tabulated quadrupole moment Q of +1270 mb (Stone, IAEA, INDC(NDS)-0833, 2021).", "The isomer shift is against a source in SmPd₃, from the density at the nucleus by a straight line that is fitted to the measured shifts of 17 sites. Thirteen of those sites are in closely related silicides, and none is in an oxide. In our tests on three metals, Vzz was 0.4 to 1.6 times the measured one.", "Spin–orbit coupling is left out, which can move the gradients at and beside Gd. In our tests it moved some heavy elements' by next to nothing, and Bi's in Bi₂Se₃ by over half.", "The gradients are those of the magnetic state, whose order, uneven filling of the orbitals or slight distortion can give a site a gradient or an asymmetry that the structure's symmetry forbids.", "The remaining notes are on the crystal's structure and ground state.", "r²SCAN can choose the wrong magnetic order, or give one to a crystal that really has none."], "caution": "The crystal's structure or ground state is in some doubt; see the notes after the results.", "values": {"sites": {"Gd": {"isomer_shift_mm_per_s": 0.52, "quadrupole_coupling_mm_per_s": 1.32, "Vzz_1e21_V_per_m2": 3.0, "asymmetry": 0.39, "Vzz_axis": "at right angles to c"}}}, "structure": {"origin_choice": 2, "cell": {"a": 5.692, "c": 9.613}, "sites": [["Gd", "4a", 0, 0.25, 0.125], ["Cu", "8d", 0, 0, 0.5], ["O", "16f", 0.145, 0.0365, 0.3238]], "relaxed_in": "r²SCAN", "starting_structure": "a calculated one from the Alexandria database"}, "ground_state": {"method": "r²SCAN", "program": "dft", "energy_above_hull_meV_per_atom": 0, "magnetic_order": "antiferromagnetic", "kind_of_order_is_decided_in_this_method": false}, "notes_on_the_results": {"notes": ["No hyperfine field is given, since in our tests at Eu and Gd its contact part was 3 to 8 times the whole measured field.", "The remaining notes are on the crystal's structure and ground state.", "The magnetic order is undecided, since the runs disagree on how the lowest states rank.", "In its magnetic order, a distortion strains the crystal by up to 1.7% and shifts atoms by up to 0.05 Å, which is averaged out in the structure that is given.", "Without a U, the gap in r²SCAN of a compound with moments on an open d shell can be several times too narrow."]}, "run_times": {"this_property": ["r²SCAN single point with electric field gradients (14 atoms, 245 k-points, spin-polarised): 2.1 min on 16 vCPUs (AMD EPYC)."]}}